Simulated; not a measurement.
{"formula": "Ba2Au6InAl", "space_group": "C2/m", "property": "Bader charges", "method": {"name": "r²SCAN, with Bader's analysis of the density", "program": "our DFT code", "known_error": "In our tests on over 100 crystals, our DFT code's and VASP's mean charges of an element differed by 0.01 e in the median, and by about 0.3 e at most, in perchlorates, where our DFT code's match a calculation with all the electrons."}, "notes": ["Sites are numbered by element in the order of the structure's list, and are given only where an element's atoms differ by 0.05 e or more.", "A Bader charge is not an oxidation state: in a salt it's usually smaller, and in an alloy it also counts how the atoms share the space.", "Our own script averages the atoms' charges, and gives any maximum of the density on a bond between two like atoms of a non-metal or metalloid to those atoms.", "Electrons between the atoms, as in an electride, count as an atom's unless the density has a maximum there.", "The values leave out spin–orbit coupling."], "caution": "The crystal's structure or ground state is in some doubt; see the notes after the results.", "values": {"mean_charges_e": {"Ba": 1.42, "Au": -0.89, "In": 0.55, "Al": 1.97}, "charges_of_unlike_sites_e": {"Au1": -0.82, "Au2": -0.93}, "mean_basin_volumes_Å3": {"Ba": 28.7, "Au": 29.1, "In": 20.9, "Al": 6.8}}, "structure": {"cell": {"a": 12.381, "b": 6.471, "c": 8.219, "beta": 127.91}, "sites": [["Ba", "4i", 0.2548, 0, 0.8131], ["Au", "4i", 0.2541, 0, 0.3686], ["Au", "8j", 0.0357, 0.2489, 0.3001], ["In", "2a", 0, 0, 0], ["Al", "2d", 0, 0.5, 0.5]], "relaxed_in": "r²SCAN", "starting_structure": "a calculated one from the Alexandria database"}, "ground_state": {"method": "r²SCAN", "program": "our DFT code", "energy_above_hull_meV_per_atom": 74, "magnetic_order": "none"}, "notes_on_the_results": {"notes": ["The remaining notes are on the crystal's structure and ground state.", "Started from a learned potential's guess instead, DFT relaxes the crystal into another form, with space group R-3m and 25.64 Å³ per atom, which is 6 meV per atom lower, and which the energy above the hull doesn't count."]}, "run_times": {"this_property": ["Our DFT code, r²SCAN single point with Bader charges (10 atoms, 360 k-points): 25 s on 16 vCPUs (Intel Xeon)."]}}